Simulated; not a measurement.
{"series": "Loss of nPr from MMe2(nPr) as a radical, in the gas", "what_changes": "the central atom, M", "about": "These values are gathered from the members' own records, and the series may have further members that aren't given here. A pair of members is compared in the methods that have both. The methods disagree on it if two put it in opposite orders, each by more than any stated margin, and it's otherwise too close to tell if one is within that margin. Signs are counted likewise. A percentage is null where the mean size is within the margin. Agreement between methods doesn't show that they're right.", "quantities": [{"quantity": "the reaction's enthalpy at 298 K, in kJ/mol", "methods_and_checks": ["Single points, in Gaussian bases, on PBE0-D3(BJ) structures, with shared vibrational and spin–orbit terms. CCSD(T) is in a triple-zeta basis, with MP2's correction to quadruple zeta. A member may never have been made. The check that follows covers only the members that are marked as within it. On 36 measured main-group bond enthalpies (nearly all to H, halogens or alkyls, and none of them to Ga or In), ωB97M-V is off by a mean of 10 kJ/mol (3.1%), and passes the marks that were set beforehand."], "members": [{"member": "BMe2(nPr)", "ωB97M-V": 425.6, "PBE0-D3(BJ)": 404.3, "r²SCAN-D4": 383.8, "ωB97M(2)": 425.4, "CCSD(T)": 418.5}, {"member": "AlMe2(nPr)", "ωB97M-V": 335.1, "PBE0-D3(BJ)": 308.7, "r²SCAN-D4": 296.1, "ωB97M(2)": 331.7, "CCSD(T)": 326.1}, {"member": "GaMe2(nPr)", "ωB97M-V": 299.7, "PBE0-D3(BJ)": 287.6, "r²SCAN-D4": 273.3, "ωB97M(2)": 305.8, "CCSD(T)": 306.0}, {"member": "InMe2(nPr)", "ωB97M-V": 251.7, "PBE0-D3(BJ)": 236.8, "r²SCAN-D4": 219.7, "ωB97M(2)": 254.4, "CCSD(T)": 252.4}, {"member": "PMe2(nPr)", "note": "It's within the check.", "ωB97M-V": 303.0, "PBE0-D3(BJ)": 288.0, "r²SCAN-D4": 269.1, "ωB97M(2)": 307.1, "CCSD(T)": 299.3}, {"member": "AsMe2(nPr)", "note": "It's within the check.", "ωB97M-V": 260.3, "PBE0-D3(BJ)": 253.9, "r²SCAN-D4": 237.6, "ωB97M(2)": 271.2, "CCSD(T)": 265.6}, {"member": "SbMe2(nPr)", "note": "It's within the check.", "ωB97M-V": 235.1, "PBE0-D3(BJ)": 229.0, "r²SCAN-D4": 212.9, "ωB97M(2)": 244.4, "CCSD(T)": 240.1}, {"member": "BiMe2(nPr)", "ωB97M-V": 199.9, "PBE0-D3(BJ)": 196.3, "r²SCAN-D4": 181.0, "ωB97M(2)": 209.0, "CCSD(T)": 207.0}], "agreement": {"margin": 4.0, "all methods": {"on_each_member's_sign": {"agree": 8, "disagree": 0}, "on_each_pair's_order": {"agree": 27, "disagree": 0, "too_close_to_tell": 1}}, "PBE0-D3(BJ) against ωB97M-V": {"on_each_member's_sign": {"agree": 8, "disagree": 0}, "on_each_pair's_order": {"agree": 27, "disagree": 0, "too_close_to_tell": 1}, "mean_difference": -13.2, "mean_absolute_difference_as_percent_of_the_mean_size": 4.6, "mean_absolute_difference_in_changes_between_members_as_percent_of_their_mean_size": 11.6}, "r²SCAN-D4 against ωB97M-V": {"on_each_member's_sign": {"agree": 8, "disagree": 0}, "on_each_pair's_order": {"agree": 27, "disagree": 0, "too_close_to_tell": 1}, "mean_difference": -29.6, "mean_absolute_difference_as_percent_of_the_mean_size": 10.3, "mean_absolute_difference_in_changes_between_members_as_percent_of_their_mean_size": 12.5}, "ωB97M(2) against ωB97M-V": {"on_each_member's_sign": {"agree": 8, "disagree": 0}, "on_each_pair's_order": {"agree": 27, "disagree": 0, "too_close_to_tell": 1}, "mean_difference": 4.82, "mean_absolute_difference_as_percent_of_the_mean_size": 2.0, "mean_absolute_difference_in_changes_between_members_as_percent_of_their_mean_size": 7.4}, "CCSD(T) against ωB97M-V": {"on_each_member's_sign": {"agree": 8, "disagree": 0}, "on_each_pair's_order": {"agree": 27, "disagree": 0, "too_close_to_tell": 1}, "mean_difference": 0.575, "mean_absolute_difference_as_percent_of_the_mean_size": 1.9, "mean_absolute_difference_in_changes_between_members_as_percent_of_their_mean_size": 9.3}}}, {"quantity": "the length of the bond that breaks, in Å", "methods_and_checks": ["Relaxed in PBE0-D3(BJ), in the DFT code. On 33 measured gas-phase bond lengths, PBE0-D3(BJ) is off by a mean of 0.009 Å (0.5%), and passes the marks that were set beforehand."], "members": [{"member": "BMe2(nPr)", "PBE0-D3(BJ)": 1.571}, {"member": "AlMe2(nPr)", "PBE0-D3(BJ)": 1.968}, {"member": "GaMe2(nPr)", "PBE0-D3(BJ)": 1.973}, {"member": "InMe2(nPr)", "PBE0-D3(BJ)": 2.177}, {"member": "PMe2(nPr)", "PBE0-D3(BJ)": 1.847}, {"member": "AsMe2(nPr)", "PBE0-D3(BJ)": 1.97}, {"member": "SbMe2(nPr)", "PBE0-D3(BJ)": 2.166}, {"member": "BiMe2(nPr)", "PBE0-D3(BJ)": 2.26}]}]}